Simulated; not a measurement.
{"property": "core-level binding energies and their shifts (XPS)", "surface": "bare monoclinic HfO₂(-111)", "species": "ZrCp(NMe2)3 ((cyclopentadienyl)tris(dimethylamido)zirconium), adsorbed whole. Its Zr is bonded to 2 O of the surface; 2 of its N are each bonded to 1 Hf of the surface; 1 of its H is bonded to 1 Hf of the surface; 1 of its C is bonded to 1 Hf of the surface.", "structure_from": "r²SCAN+rVV10 in our DFT code relaxed it, after a search with a learned potential. It's the lowest structure found in which the adsorbate stays whole, and its reactions, which may lead lower, weren't searched for. In that functional it lies at -3.16 eV from the clean slab and the free adsorbate.", "series": ["Core levels after adsorption of compounds of Zr on bare monoclinic HfO₂(-111), changing the ligands", "Core levels after adsorption of ZrCp(NMe2)3 on bare oxides, changing the oxide", "Core levels after adsorption of ZrCp(NMe2)3 on monoclinic HfO₂(-111), changing how the surface is ended"], "slab": "The slab was cut from the bulk crystal, with 3 trilayers, of which the lowest is held. Its back is bare and relaxed. Here its cell has 72 O, 36 Hf, Zr, 11 C, 23 H and 3 N in all, on 1.31 nm², which makes 0.76 of the added species per nm².", "definition": "A binding energy is the energy that takes one electron out of that atom's core shell, with the other electrons relaxed and the nuclei held, as in the main line of an X-ray photoelectron spectrum (XPS). It counts from the clean face's vacuum level, with the substrate's own lines held where they are on the clean face, as spectra are aligned in practice. A measured spectrum counts from the sample's Fermi level, and so lies several eV lower, so it's the distances between the lines here, the substrate's included, that compare with one. A shift is this line less the other, so that a positive one is a higher binding energy. Its initial-state part is the change in the depth of the shell's Kohn–Sham level without a hole, and its final-state part is the rest, which is negative where the hole is better screened. Satellites, multiplets and vibrations are left out.", "method": "Plane-wave PAW DFT in VASP 6.6.1, in r²SCAN, HSE06 and PBEsol, all on that one structure, with a cutoff of 450 eV, real-space projectors, Gaussian smearing of 0.05 eV, the Γ point, and the Coulomb kernel cut off across the vacuum. The PAW files are O, Hf_sv_GW, Zr_sv, C, H and N_GW. Each energy is the difference of two self-consistent total energies, with and without the hole (ΔSCF). The hole is spherical and has no spin, and the rest of the core is frozen. The runs have no spin. The electron leaves the slab. Our own classical correction turns the thin slab, with a hole in every cell, into a thick solid with one hole. It treats the hole as a charge in a layered dielectric (after Komsa and Pasquarello, Phys. Rev. Lett. 110, 095505, 2013), whose permittivity is the slab's own answer to a field in r²SCAN. With a hole the bands' fillings are held, with few or no empty bands, so VASP's warnings of too few bands and of their order are expected. The energy is minimised until a step gains under 3 meV, or for at most 16 steps (twice, if those still gain over 30), in PBEsol from the ground state's orbitals, and then in each other functional from the last one's. That aims at the state which grows out of the ground state, though where the hole pulls an empty level down, electrons can drift into it. Charges are Bader's, from critic2, and count the hole's own. They're only a rough guide to a shift, since a hole makes its atom's basin swell, and the border between two atoms of one element moves easily. So a species' gain of Bader electrons overstates what the hole draws from the slab, most of all where its atom is bonded to the surface. A bond here is a distance within about 0.4 Å of the sum of two covalent radii.", "scale": "The calculation gives only differences, so each functional is made to match one measured line of each element, which no shift depends on: Zr 3d5/2 at 178.8 eV from the Fermi level in zirconium (as given by the X-Ray Data Booklet), with HSE06 made to match r²SCAN on ZrCl4 gas instead; N 1s at 405.52 eV in NH3 gas (as given by Jana and Herbert, 2023); C 1s at 290.84 eV in CH4 gas (as given by Wang and Chong, 2025); Hf 4f7/2 at 14.2 eV from the Fermi level in hafnium (as given by the X-Ray Data Booklet), with HSE06 made to match r²SCAN on HfCl4 gas instead; O 1s at 539.9 eV in H2O gas (as given by Ozaki et al., 2016). ", "known_errors": "Our lab check was on OH, water and small molecules on oxides, half of them on TiO₂. r²SCAN missed 14 measured shifts between two lines of one element in one sample by 0.30 eV on average, or 11% of their mean size (HSE06 by 0.31 eV and PBEsol by 0.29 eV), and by 1.1 at most, and had the right sign in 14 of the 14 of 0.2 eV or more. It missed 4 distances between lines of unlike elements by 0.34 eV on average, or 0.16% (HSE06 by 0.26 eV and PBEsol by 0.53 eV), and by 0.5 at most. That met our own marks. It had no case like this one, with such a species on this sort of substrate, so these values' errors may be larger. A transition metal's own line in a compound is less sure: r²SCAN missed 6 measured shifts of Ti, Cr, Fe and Co between gases by 0.45 eV on average, or 18% (HSE06 by 0.30 eV). The scale of Zr and Hf is set in a metallic crystal, and carries over to other materials less well. On such scales r²SCAN's binding energies of gases were off from measurements by -0.1 to +0.1 eV for Sn, -1.2 to -0.3 eV for Ti, -1.1 to -0.3 eV for Cr, +0.3 to +0.4 eV for Fe and +0.2 to +0.9 eV for Co (at most 0.3%), and no other element was tested. A distance between such a line and another element's has that error too, and shifts between like compounds should be surer. On the molecules by which we chose the PAW files, r²SCAN's shifts differed on average from those of all-electron PySCF, whose whole core relaxes, by 0.05 eV for Zr (2%; 4 molecules; 0.05 eV in the final-state part alone), 0.04 eV for N (1%; 8 molecules; 0.02 eV in the final-state part alone), 0.05 eV for C (1%; 10 molecules; 0.03 eV in the final-state part alone), 0.04 eV for Hf (2%; 3 molecules; 0.25 eV in the final-state part alone) and 0.03 eV for O (2%; 8 molecules; 0.05 eV in the final-state part alone). In tests on a few insulators and semiconductors, a line moved by 0.03 eV on average and 0.16 at most with the holes twice as far apart, at the same coverage (21 holes, in PBEsol); by 0.03 eV on average and 0.10 at most with a thicker slab (9 holes, in PBEsol); by 0.01 eV on average and 0.08 at most with a finer k-mesh (15 holes, in PBEsol); by 0.03 eV on average and 0.13 at most with a cutoff of 600 eV and exact projectors (9 holes, in r²SCAN). Between our thin slabs of one compound, the distance of the substrate's own lines from each other varies by up to about 0.4 eV (0.7 in SrTiO₃). No shift of a surface species from a free molecule was checked against measurements, and such a one also has the error of the face's vacuum level. The lines are for this coverage, and include the field of the species in the other cells. In three PBEsol tests outside metals, a quarter of the coverage moved a line by 0.14 to 0.37 eV, or 14 to 27% of the species' change to the vacuum level. A line also depends on its structure: bonds 0.02 Å shorter moved one molecule's Hf 4f by 0.22 eV.", "substrate": {"about": "Its own lines are of a hole on one atom near the clean slab's middle, which is only 4 Å under its outermost atoms, moved by their initial-state shifts to the mean of that element's atoms there.", "binding_energy_eV": {"Hf 4f7/2": {"r²SCAN": 21.57, "HSE06": 21.54, "PBEsol": 21.24}, "O 1s": {"r²SCAN": 535.48, "HSE06": 535.48, "PBEsol": 535.65}}, "standard_deviation_of_those_atoms'_levels_in_r²SCAN_eV": {"Hf": 0.1, "O": 0.33}, "electronic_permittivity_in_the_slab's_middle_in_r²SCAN": 4.5, "change_of_the_vacuum_level_from_the_clean_face's_in_r²SCAN_eV": -0.7}, "lines": [{"line": "Zr 3d5/2", "atom": "Zr1", "which_is": "Zr in ZrCp(NMe2)3, bonded to 3 N and 5 C, and to 2 O of the surface", "atoms_like_it_with_itself": 1, "bond_lengths_ang": {"N": [2.13, 2.3, 2.37], "C": [2.55, 2.55, 2.59, 2.61, 2.63], "surface O": [2.2, 2.52]}, "height_over_the_clean_face's_outermost_heavy_atom_ang": 1.8, "binding_energy_eV": {"r²SCAN": 186.22, "HSE06": 186.17, "PBEsol": 185.92}, "shifts": [{"from": "free ZrCp(NMe2)3's Zr bonded to 3 N and 5 C", "eV": {"r²SCAN": 0.76, "HSE06": 0.77, "PBEsol": 0.73}, "initial-state_part_in_r²SCAN_eV": 1.78, "final-state_part_in_r²SCAN_eV": -1.02}], "in_r²SCAN": {"bader_charge_without_and_with_the_hole_e": [2.39, 2.27], "species'_gain_of_bader_electrons_with_the_hole": 0.28, "correction_for_the_hole's_images_already_included_eV": 2.76}}, {"line": "N 1s", "atom": "N2", "which_is": "N in ZrCp(NMe2)3, bonded to 2 C and Zr, and to Hf of the surface", "atoms_like_it_with_itself": 1, "bond_lengths_ang": {"C": [1.46, 1.47], "Zr": [2.3], "surface Hf": [2.3]}, "height_over_the_clean_face's_outermost_heavy_atom_ang": 1.4, "binding_energy_eV": {"r²SCAN": 402.89, "HSE06": 402.97, "PBEsol": 403.07}, "shifts": [{"from": "free ZrCp(NMe2)3's N bonded to 2 C and Zr (the mean of 3 such atoms, at 402.79 eV in r²SCAN, which lie from 402.59 to 402.92)", "eV": {"r²SCAN": 0.1, "HSE06": 0.16, "PBEsol": 0.08}, "initial-state_part_in_r²SCAN_eV": 1.07, "final-state_part_in_r²SCAN_eV": -0.97}], "in_r²SCAN": {"bader_charge_without_and_with_the_hole_e": [-1.3, -1.21], "species'_gain_of_bader_electrons_with_the_hole": 0.2, "correction_for_the_hole's_images_already_included_eV": 2.66}}, {"line": "N 1s", "atom": "N3", "which_is": "N in ZrCp(NMe2)3, bonded to 2 C and Zr, and to Hf of the surface", "atoms_like_it_with_itself": 1, "bond_lengths_ang": {"C": [1.46, 1.48], "Zr": [2.37], "surface Hf": [2.37]}, "height_over_the_clean_face's_outermost_heavy_atom_ang": 1.1, "binding_energy_eV": {"r²SCAN": 403.2, "HSE06": 403.28, "PBEsol": 403.35}, "shifts": [{"from": "free ZrCp(NMe2)3's N bonded to 2 C and Zr (the mean of 3 such atoms, at 402.79 eV in r²SCAN, which lie from 402.59 to 402.92)", "eV": {"HSE06": 0.47, "PBEsol": 0.36}, "initial-state_part_in_r²SCAN_eV": 1.44, "final-state_part_in_r²SCAN_eV": -1.03}], "in_r²SCAN": {"bader_charge_without_and_with_the_hole_e": [-1.28, -1.21], "species'_gain_of_bader_electrons_with_the_hole": 0.21, "correction_for_the_hole's_images_already_included_eV": 2.61}}, {"line": "C 1s", "atom": "C4", "which_is": "C in ZrCp(NMe2)3, bonded to 3 H and N, and to Hf of the surface", "atoms_like_it_with_itself": 1, "bond_lengths_ang": {"H": [1.09, 1.1, 1.11], "N": [1.46], "surface Hf": [2.81]}, "height_over_the_clean_face's_outermost_heavy_atom_ang": 1.1, "binding_energy_eV": {"r²SCAN": 290.95, "HSE06": 291.01, "PBEsol": 290.87}, "shifts": [{"from": "free ZrCp(NMe2)3's C bonded to 3 H and N", "eV": {"HSE06": 0.2, "PBEsol": 0.07}, "initial-state_part_in_r²SCAN_eV": 1.54, "final-state_part_in_r²SCAN_eV": -1.4}], "in_r²SCAN": {"bader_charge_without_and_with_the_hole_e": [0.29, -0.79], "species'_gain_of_bader_electrons_with_the_hole": 0.16, "correction_for_the_hole's_images_already_included_eV": 2.6}}, {"line": "N 1s", "atom": "N5", "which_is": "N in ZrCp(NMe2)3, bonded to 2 C and Zr", "atoms_like_it_with_itself": 1, "bond_lengths_ang": {"C": [1.44, 1.45], "Zr": [2.13]}, "height_over_the_clean_face's_outermost_heavy_atom_ang": 2.5, "binding_energy_eV": {"r²SCAN": 402.49, "HSE06": 402.49, "PBEsol": 402.7}, "shifts": [{"from": "free ZrCp(NMe2)3's N bonded to 2 C and Zr (the mean of 3 such atoms, at 402.79 eV in r²SCAN, which lie from 402.59 to 402.92)", "eV": {"HSE06": -0.32, "PBEsol": -0.29}, "initial-state_part_in_r²SCAN_eV": 0.73, "final-state_part_in_r²SCAN_eV": -1.04}], "in_r²SCAN": {"bader_charge_without_and_with_the_hole_e": [-1.25, -1.2], "species'_gain_of_bader_electrons_with_the_hole": 0.18, "correction_for_the_hole's_images_already_included_eV": 2.77}}, {"line": "C 1s", "atom": "C6", "which_is": "C in ZrCp(NMe2)3, bonded to 3 H and N", "atoms_like_it_with_itself": 5, "bond_lengths_ang": {"H": [1.08, 1.1, 1.1], "N": [1.48]}, "height_over_the_clean_face's_outermost_heavy_atom_ang": 2.0, "binding_energy_eV": {"r²SCAN": 290.42, "HSE06": 290.43, "PBEsol": 290.37}, "shifts": [{"from": "free ZrCp(NMe2)3's C bonded to 3 H and N", "eV": {"r²SCAN": -0.39, "HSE06": -0.37, "PBEsol": -0.43}, "initial-state_part_in_r²SCAN_eV": 0.76, "final-state_part_in_r²SCAN_eV": -1.15}], "in_r²SCAN": {"bader_charge_without_and_with_the_hole_e": [0.32, -0.78], "species'_gain_of_bader_electrons_with_the_hole": 0.15, "range_of_the_like_atoms'_initial-state_shifts_from_this_one_eV": [-0.18, 0.01], "correction_for_the_hole's_images_already_included_eV": 2.68}}, {"line": "C 1s", "atom": "C7", "which_is": "C in ZrCp(NMe2)3, bonded to H, 2 C and Zr", "atoms_like_it_with_itself": 5, "bond_lengths_ang": {"H": [1.08], "C": [1.41, 1.41], "Zr": [2.59]}, "height_over_the_clean_face's_outermost_heavy_atom_ang": 3.0, "binding_energy_eV": {"r²SCAN": 289.76, "HSE06": 289.85, "PBEsol": 289.83}, "shifts": [{"from": "free ZrCp(NMe2)3's C bonded to H, 2 C and Zr", "eV": {"r²SCAN": -0.07, "HSE06": -0.09, "PBEsol": -0.06}, "initial-state_part_in_r²SCAN_eV": 0.84, "final-state_part_in_r²SCAN_eV": -0.91}], "in_r²SCAN": {"bader_charge_without_and_with_the_hole_e": [-0.19, -1.28], "species'_gain_of_bader_electrons_with_the_hole": 0.17, "range_of_the_like_atoms'_initial-state_shifts_from_this_one_eV": [-0.07, 0.03], "correction_for_the_hole's_images_already_included_eV": 2.84}}, {"line": "Hf 4f7/2", "atom": "Hf8", "which_is": "surface Hf bonded to 6 O and H, and to C of the species", "atoms_like_it_with_itself": 1, "bond_lengths_ang": {"O": [2.06, 2.07, 2.09, 2.12, 2.12, 2.15], "H": [2.31], "species C": [2.81]}, "height_over_the_clean_face's_outermost_heavy_atom_ang": -1.5, "binding_energy_eV": {"r²SCAN": 21.59, "HSE06": 21.59, "PBEsol": 21.23}, "shifts": [{"from": "the substrate's own line", "eV": {"r²SCAN": 0.02, "HSE06": 0.06, "PBEsol": -0.01}, "initial-state_part_in_r²SCAN_eV": 0.02, "final-state_part_in_r²SCAN_eV": 0.0}], "in_r²SCAN": {"bader_charge_without_and_with_the_hole_e": [2.6, 2.73], "correction_for_the_hole's_images_already_included_eV": 2.39}}, {"line": "O 1s", "atom": "O9", "which_is": "surface O bonded to 3 Hf, and to Zr of the species", "atoms_like_it_with_itself": 1, "bond_lengths_ang": {"Hf": [2.19, 2.26, 2.32], "species Zr": [2.52]}, "height_over_the_clean_face's_outermost_heavy_atom_ang": -0.4, "binding_energy_eV": {"r²SCAN": 535.19, "HSE06": 535.16, "PBEsol": 535.35}, "shifts": [{"from": "the substrate's own line", "eV": {"r²SCAN": -0.29, "HSE06": -0.32, "PBEsol": -0.3}, "initial-state_part_in_r²SCAN_eV": -0.13, "final-state_part_in_r²SCAN_eV": -0.16}], "in_r²SCAN": {"bader_charge_without_and_with_the_hole_e": [-1.37, -0.83], "correction_for_the_hole's_images_already_included_eV": 2.49}}, {"line": "Hf 4f7/2", "atom": "Hf10", "which_is": "surface Hf bonded to 6 O, and to N of the species", "atoms_like_it_with_itself": 2, "bond_lengths_ang": {"O": [2.09, 2.09, 2.17, 2.17, 2.17, 2.26], "species N": [2.3]}, "height_over_the_clean_face's_outermost_heavy_atom_ang": -0.8, "binding_energy_eV": {"r²SCAN": 21.34, "HSE06": 21.31, "PBEsol": 21.02}, "shifts": [{"from": "the substrate's own line", "eV": {"r²SCAN": -0.23, "HSE06": -0.23, "PBEsol": -0.22}, "initial-state_part_in_r²SCAN_eV": -0.22, "final-state_part_in_r²SCAN_eV": -0.01}], "in_r²SCAN": {"bader_charge_without_and_with_the_hole_e": [2.63, 2.75], "range_of_the_like_atoms'_initial-state_shifts_from_this_one_eV": [0.0, 0.22], "correction_for_the_hole's_images_already_included_eV": 2.46}}, {"line": "O 1s", "atom": "O11", "which_is": "surface O bonded to 2 Hf, and to Zr of the species", "atoms_like_it_with_itself": 1, "bond_lengths_ang": {"Hf": [2.06, 2.17], "species Zr": [2.2]}, "height_over_the_clean_face's_outermost_heavy_atom_ang": 0.1, "binding_energy_eV": {"r²SCAN": 534.76, "HSE06": 534.73, "PBEsol": 534.93}, "shifts": [{"from": "the substrate's own line", "eV": {"r²SCAN": -0.72, "HSE06": -0.75, "PBEsol": -0.72}, "initial-state_part_in_r²SCAN_eV": -0.63, "final-state_part_in_r²SCAN_eV": -0.09}], "in_r²SCAN": {"bader_charge_without_and_with_the_hole_e": [-1.31, -0.8], "correction_for_the_hole's_images_already_included_eV": 2.52}}], "agreement_of_the_functionals": {"shifts_whose_sign_they_agree_on": 7, "shifts_whose_sign_they_disagree_on": 0, "other_shifts_within_0.1_eV_of_zero_in_one_or_more": 4, "their_mean_span": "0.05 eV, or 17% of the shifts' mean size"}, "clean_face's_top_atoms'_binding_energies_in_r²SCAN_eV": ["O bonded to 2 Hf, 0.0 Å deep: 534.35", "Hf bonded to 6 O, 1.4 Å deep: 21.67", "O bonded to 3 Hf, 0.5 Å deep: 535.17", "Hf bonded to 7 O, 1.4 Å deep: 21.33", "O bonded to 4 Hf, 2.2 Å deep: 535.37", "O bonded to 3 Hf, 1.0 Å deep: 535.04", "O bonded to 3 Hf, 2.5 Å deep: 535.28"], "structure": {"about": "In Å, with z along the outward normal. The atoms with lines are numbered, and the rest of the species and the slab's nearest atoms follow.", "cell_ang": [[11.87, 0.0, 0.0], [-4.945, 11.033, 0.0], [0.0, 0.0, 24.0]], "atoms": ["Zr1 0.00 0.00 0.00", "N2 -0.67 2.17 -0.38", "N3 0.20 -2.26 -0.67", "C4 1.58 -2.73 -0.65", "N5 -1.94 -0.44 0.74", "C6 -0.53 -3.21 0.21", "C7 2.29 -0.18 1.20", "Hf8 2.35 -3.34 -3.29", "O9 -1.31 -0.03 -2.15", "Hf10 -0.26 1.91 -2.62", "O11 1.26 0.69 -1.67", "C 1.46 -1.07 1.91", "C 0.46 -0.32 2.55", "C 0.66 1.04 2.23", "C 1.80 1.12 1.40", "H 1.58 -2.14 2.01", "H -0.33 -0.73 3.17", "H 0.06 1.86 2.58", "H 2.23 2.01 0.99", "H 3.14 -0.44 0.58", "C -3.00 -1.01 -0.05", "C -2.55 -0.04 2.00", "H -3.65 -1.67 0.54", "H -3.70 -0.24 -0.46", "H -2.65 -1.62 -0.88", "H -2.82 -0.92 2.62", "H -3.49 0.51 1.83", "H -1.91 0.61 2.59", "H 1.96 -2.91 0.35", "H 1.66 -3.74 -1.12", "H 2.27 -2.01 -1.10", "H -0.34 -4.24 -0.12", "H -0.19 -3.13 1.24", "H -1.60 -3.04 0.18", "C -2.07 2.42 -0.02", "C 0.09 3.31 0.12", "H -2.74 1.68 -0.46", "H -2.40 3.41 -0.36", "H -2.22 2.38 1.06", "H 1.13 3.25 -0.18", "H -0.32 4.25 -0.27", "H 0.04 3.39 1.22", "Hf 2.41 0.09 -3.26", "O 0.40 -3.93 -3.00", "O 2.77 -5.30 -3.79", "O 2.00 -3.40 -5.35", "O 0.79 1.08 -4.22", "O 1.14 3.46 -2.67", "O 3.60 -1.75 -3.94", "O 1.21 -1.55 -3.21", "O 4.25 -3.75 -2.38", "O -2.02 1.86 -3.88", "O -1.33 3.80 -2.42", "Hf -3.24 0.33 -3.15", "Hf -0.74 -2.17 -2.84", "O -2.00 -3.74 -2.23", "O -2.77 -1.64 -3.64", "O -4.24 4.67 -1.81", "O -4.92 -2.75 -1.79", "O -5.17 -0.20 -2.74", "Hf -0.11 5.30 -3.00", "O -4.37 2.12 -2.88", "Hf -0.86 -5.56 -2.73", "Hf -3.21 3.80 -3.26", "O 4.26 0.02 -2.21", "Hf -3.82 -3.57 -3.22"]}, "run_times": ["the ground state of a slab in VASP, in PBEsol and then r²SCAN and then HSE06, with its answer to a field (146 atoms): 2,853 s on 16 vCPUs (AMD EPYC).", "a core hole of a slab in VASP, in PBEsol and then r²SCAN and then HSE06, 11 runs (146 atoms): 1,671 to 3,628 s each on 16 vCPUs (AMD EPYC, Intel Xeon)."]}